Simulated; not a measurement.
{"formula": "FeScF6", "space_group": "R-3", "property": "magnetocrystalline anisotropy and orbital moments", "method": {"name": "r²SCAN with spin–orbit coupling, in the projected form, by second variation", "program": "dft", "known_error": "On insulators with first-row d³ or high-spin d⁵ ions in our tests, it missed the measured anisotropy by up to 0.35 meV per magnetic atom. On eight of those in the DFT code, second variation missed by up to 0.13 meV, which was half of that crystal's measured value, and gave the wrong sign for one with a tiny anisotropy. r²SCAN has no unique form for spins that can tilt. On 60 random magnets with small cells, in the DFT code but with older PAW data and coarser k-meshes, the spin–orbit part in its multicollinear form, which we trust less, differed from the projected form's by a median of 21%, and had the other sign for 6. In the projected form, second variation came within 10% of self-consistent runs for 56 of the 58 of those that had both."}, "notes": ["The anisotropy is for 0 K, and includes the dipolar energy. We haven't tested the orbital moments against measurements.", "The remaining notes are on the crystal's structure and ground state.", "In our tests on five chlorides and bromides, the gap in r²SCAN with a U was up to 1.5 eV too narrow. We have tested no fluoride, whose gap may be several eV too narrow.", "r²SCAN+U can choose the wrong magnetic order, or give one to a crystal that really has none."], "caution": "Some of these results are doubtful; see the notes after them.", "values": {"anisotropy_constant_MJ_per_m3": -0.11, "anisotropy_energy_meV_per_magnetic_atom": -0.075, "easy_plane_at_right_angles_to": "c", "direction_is_clear_of_the_known_error": false, "orbital_moments_μB": {"spins along c": {"Fe": 0.01}, "spins along a": {"Fe": 0.011}}}, "structure": {"cell": {"a": 5.321, "c": 13.724}, "sites": [["Fe", "3a", 0, 0, 0], ["Sc", "3b", 0, 0, 0.5], ["F", "18f", 0.0076, 0.4121, 0.7483]], "relaxed_in": "r²SCAN+U (U = 2.5 eV on Fe)", "starting_structure": "a calculated one, made by putting other elements into a structure from the Materials Project or the Crystallography Open Database and relaxing it with the learned potential PET-OMat"}, "ground_state": {"method": "r²SCAN+U", "program": "dft", "energy_above_hull_meV_per_atom": 8, "magnetic_order": "antiferromagnetic"}, "notes_on_the_results": {"notes": ["In the calculated order, spins are parallel out to 5.32 Å, and opposed in all of the Fe–Fe pairs at 5.51 Å and in all at 7.66 Å. The real crystal's pattern can be another.", "Spin–orbit coupling is added to the collinear state by second variation. In r²SCAN the spin moments within atomic spheres are Fe ±4.06, F ±0.09 μB. This calculation leaves out the U, so its moments and gap differ from the ground state's. Without spin–orbit coupling, and on a rough k-mesh, the gap is about 3.1 eV.", "The spins come out lying in the plane at right angles to c. Along c they cost 0.075 meV per magnetic atom more, so K = −0.107 MJ/m³. In our tests on insulators semilocal functionals have missed by as much as this K, so which direction is easiest is in some doubt.", "In meV per magnetic atom, the energy along a less that along c is made of −0.008 from spin–orbit coupling in second variation and −0.068 from the dipolar fields between the atoms (without a sample's shape). Half the change in each element's spin–orbit energy is Fe −0.004, Sc −0.001, F −0.002. That splits what two elements cause together equally between them, and would add up to the first part if second order were exact.", "Orbital moments are means over a site's atoms, projected on orthogonalised (Löwdin) atomic orbitals, in second variation, and positive where parallel to the atom's spin.", "The dipolar part is summed over the spin density of the run without spin–orbit coupling. It leaves out each atom's field on itself, taking an atom to be all the points that lie nearest to it.", "In its projected form, r²SCAN sees the spin density only along the direction that is being tested, so a tilt of the spins away from that direction has no exchange field.", "The finest k-mesh has 392 points, with a smearing of 0.05 eV. The directions are compared by their free energies at that smearing. The PAW data and the cutoff, of 627 eV, are the defaults of the DFT code."]}, "run_times": {"this_property": ["r²SCAN single point (16 atoms, 49 k-points, spin-polarised): 26 s on 4 vCPUs (Intel Xeon).", "NumPy and SciPy, dipolar sum over the spin density: 22 s on 4 vCPUs (Intel Xeon).", "r²SCAN single point with force-theorem magnetic anisotropy, continued from the converged state, 2 runs (16 atoms, 49 k-points, spin-polarised): 70 s and 3.4 min (392-point k-mesh for the non-self-consistent bands) on 4 vCPUs (Intel Xeon).", "Together these used 21 vCPU-minutes."]}}